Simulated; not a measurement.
{"formula": "MgAu8Al2", "space_group": "P-1", "property": "orbital make-up of the electronic states", "method": {"name": "r²SCAN, with Löwdin's projections of the states", "program": "our DFT code", "known_error": "In our tests on 61 crystals, our DFT code and VASP agreed within 0.05 eV on a centre and 1 point on a share nine times in ten, but another choice of orbitals often changes a share by 10 to 60% of itself, and typically moves a centre by 0.1 eV, or by 0.3 for an early metal's d and 0.7 for a metal's p."}, "notes": ["Our DFT code projects the states on free atoms' orbitals, made orthogonal by Löwdin's method, and our own script averages over energy, so counts and shares are approximate.", "A shell's centre is the mean energy of the middle 80% of its filled states, over all its element's atoms, and its marks are the means around their 10% and 90% points. Its count includes its share of the bonds, so a formally empty shell has one too.", "Energies are from the Fermi level, and states are counted down to −12 eV, or −17 for Al 3p. A shell may have gaps between its marks, so its centre is a mean and needn't be a level. Weight in a distant band can pull a mark far out, and the centre too.", "Densities of states are of both spins, and are converged to about 5%, except beside narrow peaks and in dips. Those at the Fermi level are averaged over about 0.1 eV, so beside a steep edge they take in its tail.", "These states are calculated without spin–orbit coupling, which would split Au 5d."], "caution": "Some of these results are doubtful; see the notes after them.", "values": {"filled_shells": {"Au 5d": {"electrons_per_atom": 9.7, "centre_eV": -4.92, "lower_mark_eV": -6.7, "upper_mark_eV": -3.1}, "Al 3p": {"electrons_per_atom": 2.6, "centre_eV": -4.35, "lower_mark_eV": -7.7, "upper_mark_eV": -0.7}}, "states_at_the_fermi_level_per_eV_per_atom": 0.21, "mean_states_per_eV_per_atom_in_ranges_from_the_fermi_level": {"−1.5 to 0 eV": 0.28, "−0.3 to 0 eV": 0.23, "0 to 0.3 eV": 0.22, "0 to 1.5 eV": 0.22}, "shares_at_the_fermi_level_percent": {"Al 3p": 25, "Au 5d": 19, "the rest": 55}, "states_at_the_fermi_level_per_eV_per_atom_of_its_element": {"Au 5d": 0.057, "Al 3p": 0.3}}, "structure": {"cell": {"a": 4.857, "b": 6.026, "c": 7.439, "alpha": 108.55, "beta": 105.72, "gamma": 99}, "sites": [["Mg", "1a", 0, 0, 0], ["Au", "2i", 0.184, 0.9653, 0.3805], ["Au", "2i", 0.2157, 0.452, 0.3424], ["Au", "2i", 0.299, 0.6464, 0.0444], ["Au", "2i", 0.3687, 0.8559, 0.7594], ["Al", "2i", 0.2641, 0.3761, 0.6823]], "relaxed_in": "r²SCAN", "starting_structure": "a calculated one from the Alexandria database"}, "ground_state": {"method": "r²SCAN", "program": "our DFT code", "energy_above_hull_meV_per_atom": 12, "magnetic_order": "none"}, "notes_on_the_results": {"notes": ["Within 1.5 eV of the Fermi level the density of states, per eV and atom and averaged over about 0.1 eV, is highest (0.31) at −0.50 eV. Within 1.5 eV of the Fermi level it is lowest (0.20) at +0.75 eV.", "The rest of the states lies in shells that aren't named, such as most elements' outer s, or in no orbital, as between the atoms. At the Fermi level it is so large that the named shells are a poor description. Most metals' empty p shells aren't projected on, so their neighbours' counts and shares take in part of that weight."]}, "run_times": {"this_property": ["Our DFT code, r²SCAN single point with density of states (11 atoms, 336 k-points, 1,800-point k-mesh for the density of states): 58 s on 16 vCPUs (AMD EPYC)."]}}